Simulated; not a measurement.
{"formula": "Y(SeO3)F", "space_group": "P2_1/m", "property": "shifts of the vibrations at Γ with pressure", "method": {"name": "harmonic modes at Γ, from force constants by perturbation theory in r²SCAN, in cells with 2% less and more volume, with the shape and atoms relaxed", "program": "The DFT code, with our own scripts for the modes and their slopes", "known_error": "In our tests on 14 insulators without moments, half of 62 measured slopes, all under 10 cm⁻¹ per GPa, were met within 0.4, and nine in ten within 1.1."}, "notes": ["A Grüneisen parameter is −d ln ν/d ln V, and a slope is that times the frequency over the bulk modulus, both at zero pressure and 0 K.", "Under 50 cm⁻¹ neither a Grüneisen parameter nor a slope counts as a value, since a small error in the forces can change them much.", "In our tests, two codes' Grüneisen parameters differed by up to 0.15 for lines above 170 cm⁻¹, and mostly by up to 0.4 for those from 90 to 150, and none under 90 was compared. For a line near 90 cm⁻¹ that pressure softens fast, they were −5.9 and −4.4.", "Polar modes are taken at their transverse frequencies.", "The cell's angles change too, so the axes' changes needn't add up to the volume's.", "The remaining notes are on the crystal's structure and ground state.", "A real form can lie above another if it is made at high pressure or temperature. DFT can also misrank two forms, as r²SCAN puts rutile above anatase, and hcp Co above bcc.", "The gap in r²SCAN is typically 20 to 30% too narrow, by our tests."], "caution": "Some of these results are doubtful; see the notes after them.", "values": {"highest_mode_slope_cm-1_per_GPa": 3.5, "highest_mode_gruneisen_parameter": 0.23, "least_gruneisen_parameter_of_modes_from_50_cm-1": null, "modes": [{"frequency_cm-1": 49, "symmetry": "Ag", "allowed_in": "Raman", "gruneisen_parameter": null, "slope_cm-1_per_GPa": null, "kinetic_energy_and_motion": "Se 52%, O 26%, Y 19%; shifts SeO₃ groups"}, {"frequency_cm-1": 72, "symmetry": "Bg", "allowed_in": "Raman", "gruneisen_parameter": -7.0, "slope_cm-1_per_GPa": -9.0, "kinetic_energy_and_motion": "O 69%, Se 19%; turns SeO₃ groups"}, {"frequency_cm-1": 96, "symmetry": "Ag", "allowed_in": "Raman", "gruneisen_parameter": 0.1, "slope_cm-1_per_GPa": 0.1, "kinetic_energy_and_motion": "Y 58%, F 25%"}, {"frequency_cm-1": 99, "symmetry": "Bu", "allowed_in": "infrared", "gruneisen_parameter": null, "slope_cm-1_per_GPa": null, "kinetic_energy_and_motion": "F 38%, Se 27%, O 20%"}, {"frequency_cm-1": 100, "symmetry": "Ag", "allowed_in": "Raman", "gruneisen_parameter": -0.7, "slope_cm-1_per_GPa": -1.2, "kinetic_energy_and_motion": "F 49%, Y 33%"}, {"frequency_cm-1": 103, "symmetry": "Bg", "allowed_in": "Raman", "gruneisen_parameter": -1.0, "slope_cm-1_per_GPa": -1.8, "kinetic_energy_and_motion": "Se 40%, O 22%, F 22%"}, {"frequency_cm-1": 105, "symmetry": "Au", "allowed_in": "infrared", "gruneisen_parameter": -3.8, "slope_cm-1_per_GPa": -7.2, "kinetic_energy_and_motion": "O 69%, Se 22%; turns SeO₃ groups"}, {"frequency_cm-1": 130, "symmetry": "Bu", "allowed_in": "infrared", "gruneisen_parameter": -0.2, "slope_cm-1_per_GPa": -0.5, "kinetic_energy_and_motion": "F 43%, Y 28%, Se 21%"}, {"frequency_cm-1": 131, "symmetry": "Au", "allowed_in": "infrared", "gruneisen_parameter": -1.1, "slope_cm-1_per_GPa": -2.6, "kinetic_energy_and_motion": "F 78%, O 20%"}, {"frequency_cm-1": 138, "symmetry": "Ag", "allowed_in": "Raman", "gruneisen_parameter": 0.7, "slope_cm-1_per_GPa": 1.7, "kinetic_energy_and_motion": "Se 40%, Y 27%, F 18%"}, {"frequency_cm-1": 148, "symmetry": "Bg", "allowed_in": "Raman", "gruneisen_parameter": -0.9, "slope_cm-1_per_GPa": -2.4, "kinetic_energy_and_motion": "F 54%, O 35%"}, {"frequency_cm-1": 186, "symmetry": "Ag", "allowed_in": "Raman", "gruneisen_parameter": 0.05, "slope_cm-1_per_GPa": 0.2, "kinetic_energy_and_motion": "O 49%, Y 23%, F 17%"}, {"frequency_cm-1": 191, "symmetry": "Au", "allowed_in": "infrared", "gruneisen_parameter": 0.61, "slope_cm-1_per_GPa": 2.1, "kinetic_energy_and_motion": "Y 44%, O 39%"}, {"frequency_cm-1": 196, "symmetry": "Bu", "allowed_in": "infrared", "gruneisen_parameter": 0.01, "slope_cm-1_per_GPa": 0.0, "kinetic_energy_and_motion": "O 63%, F 15%; turns SeO₃ groups"}, {"frequency_cm-1": 212, "symmetry": "Bg", "allowed_in": "Raman", "gruneisen_parameter": 0.89, "slope_cm-1_per_GPa": 3.4, "kinetic_energy_and_motion": "Y 54%, O 33%"}, {"frequency_cm-1": 254, "symmetry": "Bu", "allowed_in": "infrared", "gruneisen_parameter": 1.21, "slope_cm-1_per_GPa": 5.5, "kinetic_energy_and_motion": "Y 53%, O 33%; stretches Y–O"}, {"frequency_cm-1": 262, "symmetry": "Ag", "allowed_in": "Raman", "gruneisen_parameter": 0.83, "slope_cm-1_per_GPa": 3.9, "kinetic_energy_and_motion": "O 52%, Y 26%, Se 21%; stretches Y–O"}, {"frequency_cm-1": 267, "symmetry": "Bg", "allowed_in": "Raman", "gruneisen_parameter": 1.77, "slope_cm-1_per_GPa": 8.5, "kinetic_energy_and_motion": "O 64%, Y 24%; stretches Y–O"}, {"frequency_cm-1": 291, "symmetry": "Au", "allowed_in": "infrared", "gruneisen_parameter": 1.1, "slope_cm-1_per_GPa": 5.7, "kinetic_energy_and_motion": "O 76%"}, {"frequency_cm-1": 321, "symmetry": "Au", "allowed_in": "infrared", "gruneisen_parameter": 0.68, "slope_cm-1_per_GPa": 3.9, "kinetic_energy_and_motion": "O 94%; stretches Y–O"}, {"frequency_cm-1": 382, "symmetry": "Bg", "allowed_in": "Raman", "gruneisen_parameter": 0.3, "slope_cm-1_per_GPa": 2.0, "kinetic_energy_and_motion": "O 91%; bends SeO₃ groups"}, {"frequency_cm-1": 405, "symmetry": "Bu", "allowed_in": "infrared", "gruneisen_parameter": 1.75, "slope_cm-1_per_GPa": 12.7, "kinetic_energy_and_motion": "F 77%; stretches Y–F"}, {"frequency_cm-1": 407, "symmetry": "Ag", "allowed_in": "Raman", "gruneisen_parameter": 1.88, "slope_cm-1_per_GPa": 13.7, "kinetic_energy_and_motion": "F 85%; stretches Y–F"}, {"frequency_cm-1": 429, "symmetry": "Ag", "allowed_in": "Raman", "gruneisen_parameter": 0.5, "slope_cm-1_per_GPa": 3.9, "kinetic_energy_and_motion": "O 77%, Se 21%; bends SeO₃ groups"}, {"frequency_cm-1": 440, "symmetry": "Bu", "allowed_in": "infrared", "gruneisen_parameter": 0.7, "slope_cm-1_per_GPa": 5.5, "kinetic_energy_and_motion": "O 72%, Se 17%; bends SeO₃ groups"}, {"frequency_cm-1": 493, "symmetry": "Bu", "allowed_in": "infrared", "gruneisen_parameter": 0.53, "slope_cm-1_per_GPa": 4.7, "kinetic_energy_and_motion": "O 79%, Se 21%; bends SeO₃ groups"}, {"frequency_cm-1": 496, "symmetry": "Ag", "allowed_in": "Raman", "gruneisen_parameter": 0.65, "slope_cm-1_per_GPa": 5.8, "kinetic_energy_and_motion": "O 86%; bends SeO₃ groups"}, {"frequency_cm-1": 660, "symmetry": "Au", "allowed_in": "infrared", "gruneisen_parameter": 0.47, "slope_cm-1_per_GPa": 5.6, "kinetic_energy_and_motion": "O 83%, Se 17%; stretches Se–O antisymmetrically"}, {"frequency_cm-1": 723, "symmetry": "Bg", "allowed_in": "Raman", "gruneisen_parameter": 0.39, "slope_cm-1_per_GPa": 5.1, "kinetic_energy_and_motion": "O 85%; stretches Se–O antisymmetrically"}, {"frequency_cm-1": 786, "symmetry": "Ag", "allowed_in": "Raman", "gruneisen_parameter": 0.28, "slope_cm-1_per_GPa": 4.0, "kinetic_energy_and_motion": "O 83%, Se 16%; stretches Se–O antisymmetrically"}, {"frequency_cm-1": 792, "symmetry": "Bu", "allowed_in": "infrared", "gruneisen_parameter": 0.38, "slope_cm-1_per_GPa": 5.4, "kinetic_energy_and_motion": "O 87%; stretches Se–O antisymmetrically"}, {"frequency_cm-1": 857, "symmetry": "Bu", "allowed_in": "infrared", "gruneisen_parameter": null, "slope_cm-1_per_GPa": null, "kinetic_energy_and_motion": "O 90%; stretches Se–O"}, {"frequency_cm-1": 866, "symmetry": "Ag", "allowed_in": "Raman", "gruneisen_parameter": 0.23, "slope_cm-1_per_GPa": 3.5, "kinetic_energy_and_motion": "O 92%; stretches Se–O symmetrically"}], "bulk_modulus_GPa": 56, "percent_change_of_axes_for_1_percent_of_volume": {"a": 0.22, "b": 0.23, "c": 0.42}}, "structure": {"cell": {"a": 4.387, "b": 7.013, "c": 6.562, "beta": 95.62}, "sites": [["Y", "2e", 0.0397, 0.25, 0.1326], ["Se", "2e", 0.8175, 0.25, 0.6486], ["O", "2e", 0.0777, 0.25, 0.4796], ["O", "4f", 0.0564, 0.574, 0.1806], ["F", "2e", 0.5392, 0.25, 0.1412]], "relaxed_in": "r²SCAN", "starting_structure": "a calculated one from the Materials Project"}, "ground_state": {"method": "r²SCAN", "program": "dft", "energy_above_hull_meV_per_atom": 11, "magnetic_order": "none"}, "notes_on_the_results": {"notes": ["The lines at 99 and 857 cm⁻¹ move too unevenly on the two sides to have a single slope. Squeezing and stretching give Grüneisen parameters of 0.66 and −1.44 at 99 cm⁻¹; 0.00 and 0.18 at 857 cm⁻¹. Any other figure for such a line is the mean of the two sides', and counts as no value.", "A separate calculation of its harmonic spectrum, by frozen waves, found no imaginary mode at its own wavevectors.", "The remaining notes are on the crystal's structure and ground state.", "Another structure of this formula, one from the Materials Project in space group P2_1/c, lies 7 meV per atom below the crystal."]}, "run_times": {"this_property": ["r²SCAN relaxation in a fixed cell, 9 runs (12 atoms, 192 k-points): from 11 s (4 steps) to 19 s (6 steps) on 16 vCPUs (AMD EPYC), summing to 2.2 min.", "r²SCAN DFPT Γ-point phonons with their ground state, 3 runs (12 atoms, 48 k-points): 17 to 37 s each on 16 vCPUs, summing to 73 s.", "Together these used 54 vCPU-minutes."]}}